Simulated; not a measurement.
{"formula": "PdTe2", "space_group": "P-3m1", "property": "relaxed structure and ground state", "method": {"name": "r²SCAN-L", "program": "VASP 6.6.1", "in_general": "The crystal is relaxed with density functional theory in VASP, a plane-wave PAW code, using r²SCAN-L, a meta-GGA functional that takes the density's Laplacian in place of the orbitals' kinetic energy, with spin. DFT starts from a learned potential's guess (PET-MAD or PET-OMat) where that lies near the starting structure, and from the starting structure too where the guess goes far. A few collinear magnetic orders are tried wherever a moment survives, and the relaxation keeps the starting symmetry unless such an order lowers it. All this is at 0 K, for perfectly ordered crystals, without zero-point energy, spin–orbit coupling, a Hubbard U or long-range dispersion forces. VASP gives the energies, forces and stresses, and our own optimiser moves the atoms and the cell, with the stress corrected for the finite cutoff. With moments it converges badly in VASP at these settings. In our tests on 16 small magnets a tenth of its runs failed, and only four crystals had a result after four or more hours on 16 CPUs. Four elements that it doesn't take here converged in it to energies that seem too low by over 0.1 eV per atom, and a compound could do the same.", "caveats": ["In our tests this functional took one or more elements, which it isn't run on, to energies that seem too low by over 0.1 eV per atom. A compound could do the same."]}, "values": {"volume_Å3_per_atom": 25.59, "density_g_per_cm3": 7.82, "formation_energy_eV_per_atom": -0.308, "band_gap_eV": 0.0, "magnetic_order": "none"}, "structure": {"cell": {"a": 4.081, "c": 5.321}, "sites": [["Pd", "1a", 0, 0, 0], ["Te", "2d", "1/3", "2/3", 0.2592]], "relaxed_in": "r²SCAN-L", "starting_structure": "a measured one from the Crystallography Open Database", "before_relaxation": {"space_group": "P-3m1", "cell": {"a": 4.024, "c": 5.113}, "sites": [["Pd", "1a", 0, 0, 0], ["Te", "2d", "1/3", "2/3", 0.2663]]}}, "measured": ["Measured at 113 K: a = 4.024 Å and c = 5.113 Å (Pell et al., Acta Crystallographica C, 1996; COD 2004955). The relaxed volume is 7.0% larger. In the measured cell, the relaxed fractional coordinates put every atom within 0.04 Å of its measured place."], "notes_on_the_results": {"notes": ["Relaxed PdTe₂: space group P-3m1, 3 atoms in the primitive cell, 25.59 Å³ per atom, 7.82 g/cm³", "Neighbours: Pd has 6 Te at 2.73 Å [PdTe₆ octahedron, angles 83 to 97°]. Te has 3 Pd at 2.73 Å.", "The strongest bonds, judged by their lengths, form layers, and the shortest contact between those is Te–Te at 3.48 Å.", "Formation energy: −0.308 eV per atom, from fcc Pd (space group Fm-3m, ferromagnetic in r²SCAN-L, unlike the real metal) and trigonal Te (space group P3_121).", "Magnetism: no moments. No lower state came from starting with parallel spins.", "Band gap (r²SCAN-L): none, so it is a metal. The density of states at the Fermi level, averaged over about 0.1 eV, is 0.49 per eV per atom."]}, "run_times": {"this_calculation": ["VASP, r²SCAN-L single point, 3 runs (3 atoms, light settings): from 31 s (384 k-points) to 63 s (384 k-points, spin-polarised) on 4 vCPUs (AMD EPYC), summing to 2.3 min.", "The learned potential PET-OMat, finite-difference Hessian to precondition DFT's relaxation, 2 runs (3 atoms): 9 to 10 s each on 4 vCPUs.", "VASP, r²SCAN-L relaxation (3 atoms, 288 k-points, 4 steps): 2.1 min on 4 vCPUs (AMD EPYC).", "VASP, r²SCAN-L relaxation (3 atoms, 1,690 k-points, 3 steps): 3.5 min on 16 vCPUs (AMD EPYC).", "VASP, r²SCAN-L single point with band energies (3 atoms, 800 k-points, bands at 208 k-points): 71 s on 16 vCPUs (AMD EPYC).", "Together these used 94 vCPU-minutes."]}}